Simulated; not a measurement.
{"case": "C in place of Ge or Si at the interface of Ge on Si(111)", "method": "The results below are calculated by density functional theory, and not measured. Each follows the name of its functional. The learned potential PET-MAD relaxed 171 starting structures. From its lowest, r²SCAN in our DFT code (PAW, 500 eV, Gaussian smearing of 0.1 eV) relaxed 8 to 0.02 eV/Å on a shifted 3×3 k-mesh, and gave the listed sites' values on 6×6. The cell keeps the clean superlattice's size. HSE06, also in our DFT code, ran on the whole cell at r²SCAN's structures. Its value is its difference from r²SCAN on 3×3, added to r²SCAN's. Taking that on 2×2 instead moves the energies and shifts that are given by up to 0.01 eV. Band edges are the bulk crystal's in the same functional, placed in the cell by the potential at its atoms. For the lower density, only each region's lowest site, and any undistorted rival of a distorted one, were relaxed again by r²SCAN in a wider cell, with spin where they had it and values on 3×3. The meshes leave a change of under about 0.03 eV between the densities unresolved. A site has spin only where a moment is given. Nothing has spin–orbit coupling.", "check_against_measurements": "Eight partition energies, of B, P and As between Si or Ge and SiGe and of Be and Zn at junctions on GaAs and InP, were compared with values worked out from measured concentrations, after scaling to the measured alloy where that differed. r²SCAN had the preferred side right in all eight and missed them by 0.05 eV (root mean square), and HSE06 by 0.07 eV, against 0.12 eV for guessing no preference. Arsenic was tested only against Ge, and the values on Si are means over two ordered alloys, of which that with 25% Ge gave P no preference. No measurement tested the segregation energies to the interface itself, the shifts, the offsets, any interstitial, any other dopant or host, or any other sort of junction.", "numerical_checks": "In 13 cases at such junctions, r²SCAN single points in VASP came within 0.02 eV of our DFT code's for one segregation energy each and any shift, and a finer k-mesh moved those by up to 0.02 eV. A longer search found no lower site for that energy. In eight more, with Li, Na, Cu, Br, Tl, Pb, Sc and Cd, r²SCAN in VASP came within 0.03 eV.", "limits": "This is one ordered interface at 0 K, with one dopant atom in each cell. It has no steps, dislocations, vacancies, clusters or second phases, which can dominate a real sample, and nothing tests whether so much of the dopant would dissolve.", "interface": "Calculated figures here are r²SCAN's, unless another method is named. The cell is a coherent (111) superlattice of 28 Å of Si and 30 Å of Ge, in the diamond structure, at r²SCAN's lattice constant of Si (a = 5.444 Å). The Ge is compressed by 4.1% in the plane. The interfaces lie between bilayers. In r²SCAN the clean cell has a gap of only 0.11 eV on a k-mesh through Γ, so a small shift of the bands can move charge between the layers. The atoms and the period were relaxed in r²SCAN from the ideal lattice's sites. No intermixed or stepped interface was tried, and there are no dislocations.", "definitions": "The segregation energy is that of the cell with C on the lowest site found at the interface, less that with it on the lowest found in one side's interior, both in place of Ge or Si. It is negative where the dopant prefers the interface, which reaches from about 4.5 Å under the boundary to 3.3 Å over it. The boundary is the height at which Si, below, meets Ge. The energies in sites count from that lowest site at the interface. Every cell is neutral and has one dopant, so in an interior too the dopants form a sheet. Its carriers can pass to the other side, 1 to 2 nm away, so that reference isn't a bulk crystal's at a set Fermi level. The shift is the rise that the dopant gives to the bands of Ge against those of Si, from the electrostatic potential at each side's deep atoms, followed along its slope to the boundary. Only one of the cell's two interfaces is doped. An offset is the edge of Ge less that of Si. C was also tried as an interstitial, with DFT only where the potential put that near the lowest. Sites that replace different atoms are compared at the chemical potentials that the crystals Si and Ge set.", "dopant_density_in_1e14_per_cm2": 1.95, "segregation_energy_eV": {"from the interior of Si": {"r2SCAN": -0.03, "HSE06": -0.07}, "from the interior of Ge": {"r2SCAN": -0.23, "HSE06": -0.23}}, "band_offset_shift_eV": {"r2SCAN": null, "HSE06": null}, "lowest_site_at_the_interface": {"relaxed_in": "r2SCAN", "place": "the first atomic layer of Ge", "sort": "in place of Ge", "height_over_the_boundary_A": 1.2, "neighbours": "1 Si at 1.97 Å and 3 Ge at 2.11 to 2.12 Å", "replaces_atom": 73}, "partition_energy_eV": {"inside Ge less inside Si": {"r2SCAN": 0.2, "HSE06": 0.16}}, "band_offsets_eV": {"r2SCAN": {"clean": {"valence": 0.84, "conduction": 0.27}}, "HSE06": {"clean": {"valence": 0.94, "conduction": 0.35}}}, "at_a_lower_density_in_r2SCAN": {"dopant_density_in_1e14_per_cm2": 0.65, "segregation_energy_eV": {"from the interior of Si": -0.05, "from the interior of Ge": -0.2}, "band_offset_shift_eV": null, "neighbours_at_the_interface": "1 Si at 1.98 Å and 3 Ge at 2.06 Å"}, "sites": [{"relaxed_in": "r2SCAN", "place": "the interior of Si", "sort": "in place of Si", "height_over_the_boundary_A": -14.6, "neighbours": "4 Si at 1.98 to 2.08 Å", "replaces_atom": 33, "counts_as_the_interface": false, "energy_eV": {"r2SCAN": 0.03, "HSE06": 0.07}}, {"relaxed_in": "r2SCAN", "place": "the sixth atomic layer of Si", "sort": "in place of Si", "height_over_the_boundary_A": -8.3, "neighbours": "4 Si at 1.98 to 2.08 Å", "replaces_atom": 49, "counts_as_the_interface": false, "energy_eV": {"r2SCAN": 0.02}}, {"relaxed_in": "r2SCAN", "place": "the third atomic layer of Si", "sort": "in place of Si", "height_over_the_boundary_A": -4.3, "neighbours": "4 Si at 1.98 to 2.08 Å", "replaces_atom": 61, "counts_as_the_interface": true, "energy_eV": {"r2SCAN": 0.02}, "band_offset_shift_eV": {"r2SCAN": null}}, {"relaxed_in": "r2SCAN", "place": "the second atomic layer of Si", "sort": "in place of Si", "height_over_the_boundary_A": -2.0, "neighbours": "4 Si at 1.98 to 2.08 Å", "replaces_atom": 65, "counts_as_the_interface": true, "energy_eV": {"r2SCAN": 0.0, "HSE06": 0.05}, "band_offset_shift_eV": {"r2SCAN": null, "HSE06": null}}, {"relaxed_in": "r2SCAN", "place": "the first atomic layer of Si", "sort": "in place of Si", "height_over_the_boundary_A": -1.2, "neighbours": "3 Si at 2.07 Å and 1 Ge at 2.09 Å", "replaces_atom": 69, "counts_as_the_interface": true, "energy_eV": {"r2SCAN": 0.24}, "band_offset_shift_eV": {"r2SCAN": null}}, {"relaxed_in": "r2SCAN", "place": "the first atomic layer of Ge", "sort": "in place of Ge", "height_over_the_boundary_A": 1.2, "neighbours": "1 Si at 1.97 Å and 3 Ge at 2.11 to 2.12 Å", "replaces_atom": 73, "counts_as_the_interface": true, "energy_eV": {"r2SCAN": 0.0, "HSE06": 0.0}, "band_offset_shift_eV": {"r2SCAN": null, "HSE06": null}}, {"relaxed_in": "r2SCAN", "place": "the interior of Ge", "sort": "in place of Ge", "height_over_the_boundary_A": 14.5, "neighbours": "4 Ge at 2.07 to 2.11 Å", "replaces_atom": 105, "counts_as_the_interface": false, "energy_eV": {"r2SCAN": 0.23, "HSE06": 0.23}}], "change_in_an_electrons_potential_energy": {"about": "In r²SCAN, with the dopant on that lowest site: the median over the other atoms in slices of 4 Å, against the deep atoms of Si.", "height_over_the_boundary_A": [-27, -22, -17, -14, -10, -6, -2, 2, 6, 10, 14, 18, 22, 26, 29], "eV": [-0.03, -0.03, -0.01, 0.0, 0.02, 0.05, 0.1, 0.01, 0.02, -0.01, -0.02, -0.03, -0.03, -0.03, -0.03]}, "why_null": ["For r²SCAN's shift, HSE06's shift, the lower density's shift and a shift in sites: the doped cell has a partly filled band or bent bands, so that the shift depends on where it's read."], "structures": {"about": "Cartesian positions in Å, both relaxed in r²SCAN. The doped one has the lowest site at the interface, and began from PET-MAD's relaxed structure. Atoms count from 1.", "cell": [[7.6995, 0.0, 0.0], [-3.8497, 6.668, 0.0], [0.0, 0.0, 58.1917]], "boundary_z": 27.82, "clean": ["Si 0.001 -0.001 0.702", "Si -1.924 3.333 0.703", "Si 3.851 0.000 0.702", "Si 1.926 3.333 0.702", "Si 0.001 2.222 1.483", "Si -1.924 5.556 1.483", "Si 3.851 2.222 1.483", "Si 1.926 5.556 1.483", "Si 0.001 2.222 3.841", "Si -1.924 5.556 3.841", "Si 3.850 2.222 3.841", "Si 1.925 5.556 3.841", "Si 1.926 1.111 4.627", "Si 0.001 4.445 4.627", "Si 5.775 1.111 4.627", "Si 3.850 4.445 4.627", "Si 1.925 1.111 6.984", "Si 0.000 4.445 6.984", "Si 5.774 1.111 6.983", "Si 3.850 4.445 6.983", "Si 0.000 0.000 7.769", "Si -1.925 3.334 7.769", "Si 3.850 0.000 7.769", "Si 1.925 3.334 7.769", "Si -0.001 0.000 10.125", "Si -1.926 3.334 10.125", "Si 3.849 0.000 10.125", "Si 1.924 3.334 10.125", "Si 0.000 2.223 10.910", "Si -1.925 5.557 10.911", "Si 3.849 2.223 10.911", "Si 1.924 5.557 10.911", "Si -0.001 2.223 13.267", "Si -1.926 5.557 13.267", "Si 3.848 2.223 13.267", "Si 1.924 5.557 13.267", "Si 1.924 1.112 14.052", "Si -0.001 4.446 14.052", "Si 5.774 1.112 14.052", "Si 3.849 4.446 14.052", "Si 1.923 1.112 16.409", "Si -0.002 4.446 16.409", "Si 5.773 1.112 16.409", "Si 3.848 4.446 16.409", "Si -0.001 0.001 17.194", "Si -1.926 3.335 17.194", "Si 3.848 0.001 17.194", "Si 1.923 3.335 17.194", "Si -0.002 0.001 19.551", "Si -1.927 3.335 19.551", "Si 3.848 0.001 19.551", "Si 1.923 3.335 19.551", "Si -0.002 2.224 20.336", "Si -1.927 5.558 20.336", "Si 3.848 2.224 20.336", "Si 1.923 5.558 20.336", "Si -0.003 2.224 22.693", "Si -1.928 5.558 22.693", "Si 3.847 2.224 22.693", "Si 1.922 5.558 22.693", "Si 1.922 1.113 23.478", "Si -0.002 4.447 23.478", "Si 5.772 1.113 23.478", "Si 3.847 4.447 23.478", "Si 1.922 1.113 25.837", "Si -0.003 4.447 25.837", "Si 5.772 1.113 25.837", "Si 3.847 4.447 25.837", "Si -0.003 0.001 26.617", "Si -1.927 3.335 26.617", "Si 3.847 0.002 26.617", "Si 1.922 3.335 26.617", "Ge -0.003 0.001 29.015", "Ge -1.927 3.336 29.015", "Ge 3.847 0.002 29.015", "Ge 1.922 3.335 29.015", "Ge -0.002 2.224 29.899", "Ge -1.927 5.558 29.899", "Ge 3.847 2.224 29.899", "Ge 1.922 5.558 29.899", "Ge -0.003 2.223 32.340", "Ge -1.928 5.557 32.340", "Ge 3.847 2.224 32.340", "Ge 1.922 5.558 32.340", "Ge 1.923 1.112 33.221", "Ge -0.002 4.446 33.221", "Ge 5.772 1.112 33.221", "Ge 3.847 4.446 33.221", "Ge 1.923 1.112 35.664", "Ge -0.002 4.446 35.665", "Ge 5.772 1.112 35.664", "Ge 3.847 4.446 35.664", "Ge -0.002 0.001 36.546", "Ge -1.927 3.335 36.546", "Ge 3.848 0.001 36.546", "Ge 1.923 3.334 36.546", "Ge -0.002 0.001 38.989", "Ge -1.926 3.334 38.990", "Ge 3.848 0.000 38.990", "Ge 1.924 3.334 38.990", "Ge -0.001 2.223 39.871", "Ge -1.926 5.557 39.871", "Ge 3.849 2.223 39.871", "Ge 1.924 5.557 39.871", "Ge -0.001 2.222 42.315", "Ge -1.926 5.557 42.315", "Ge 3.849 2.223 42.315", "Ge 1.924 5.556 42.315", "Ge 1.925 1.111 43.196", "Ge -0.001 4.445 43.196", "Ge 5.774 1.111 43.196", "Ge 3.849 4.445 43.196", "Ge 1.925 1.111 45.640", "Ge 0.000 4.445 45.640", "Ge 5.775 1.111 45.640", "Ge 3.850 4.445 45.640", "Ge 0.000 -0.001 46.521", "Ge -1.925 3.333 46.522", "Ge 3.850 -0.001 46.521", "Ge 1.925 3.334 46.522", "Ge 0.001 -0.001 48.965", "Ge -1.924 3.333 48.965", "Ge 3.850 -0.001 48.965", "Ge 1.925 3.333 48.965", "Ge 0.001 2.222 49.847", "Ge -1.924 5.556 49.847", "Ge 3.851 2.221 49.847", "Ge 1.926 5.556 49.847", "Ge 0.001 2.222 52.290", "Ge -1.924 5.556 52.290", "Ge 3.850 2.222 52.290", "Ge 1.926 5.556 52.290", "Ge 1.926 1.110 53.171", "Ge 0.001 4.444 53.171", "Ge 5.776 1.111 53.171", "Ge 3.851 4.444 53.171", "Ge 1.926 1.111 55.612", "Ge 0.001 4.445 55.612", "Ge 5.775 1.111 55.612", "Ge 3.851 4.445 55.612", "Ge 0.001 -0.001 56.497", "Ge -1.924 3.333 56.497", "Ge 3.851 -0.001 56.497", "Ge 1.926 3.333 56.497"], "doped": ["Si -0.007 -0.002 0.762", "Si -1.932 3.332 0.762", "Si 3.842 -0.002 0.762", "Si 1.917 3.332 0.762", "Si -0.007 2.221 1.549", "Si -1.932 5.555 1.549", "Si 3.843 2.221 1.549", "Si 1.918 5.555 1.549", "Si -0.008 2.221 3.914", "Si -1.933 5.555 3.914", "Si 3.842 2.221 3.914", "Si 1.917 5.555 3.914", "Si 1.917 1.110 4.706", "Si -0.008 4.444 4.705", "Si 5.767 1.110 4.705", "Si 3.842 4.444 4.705", "Si 1.916 1.110 7.069", "Si -0.009 4.445 7.067", "Si 5.766 1.110 7.069", "Si 3.841 4.445 7.069", "Si -0.009 -0.001 7.862", "Si -1.933 3.333 7.859", "Si 3.841 -0.001 7.859", "Si 1.916 3.333 7.859", "Si -0.010 0.000 10.226", "Si -1.934 3.334 10.222", "Si 3.840 -0.001 10.222", "Si 1.915 3.334 10.222", "Si -0.009 2.224 11.016", "Si -1.933 5.556 11.016", "Si 3.840 2.222 11.011", "Si 1.914 5.556 11.016", "Si -0.011 2.225 13.379", "Si -1.934 5.556 13.380", "Si 3.839 2.223 13.373", "Si 1.913 5.556 13.380", "Si 1.916 1.112 14.166", "Si -0.010 4.446 14.180", "Si 5.763 1.112 14.166", "Si 3.839 4.444 14.166", "Si 1.915 1.114 16.527", "Si -0.011 4.447 16.548", "Si 5.761 1.114 16.527", "Si 3.838 4.445 16.527", "Si -0.011 0.001 17.310", "Si -1.942 3.332 17.329", "Si 3.838 0.008 17.329", "Si 1.920 3.332 17.329", "Si -0.013 0.003 19.668", "Si -1.946 3.331 19.694", "Si 3.837 0.013 19.694", "Si 1.922 3.331 19.694", "Si -0.012 2.222 20.462", "Si -1.940 5.561 20.461", "Si 3.838 2.225 20.531", "Si 1.915 5.561 20.461", "Si -0.013 2.222 22.817", "Si -1.941 5.563 22.816", "Si 3.838 2.226 22.919", "Si 1.915 5.562 22.817", "Si 1.881 1.097 23.649", "Si -0.013 4.449 23.587", "Si 5.794 1.096 23.650", "Si 3.837 4.486 23.648", "Si 1.859 1.085 26.020", "Si -0.014 4.450 25.937", "Si 5.815 1.084 26.020", "Si 3.837 4.510 26.019", "Si -0.013 0.004 27.059", "Si -1.947 3.332 26.691", "Si 3.837 0.015 26.692", "Si 1.922 3.333 26.689", "C -0.015 0.006 29.028", "Ge -1.940 3.339 29.063", "Ge 3.837 0.003 29.064", "Ge 1.917 3.335 29.062", "Ge -0.011 1.975 29.795", "Ge -2.157 5.687 29.797", "Ge 3.840 2.224 29.932", "Ge 2.134 5.685 29.796", "Ge -0.010 2.157 32.257", "Ge -1.999 5.596 32.258", "Ge 3.841 2.224 32.363", "Ge 1.974 5.593 32.257", "Ge 1.910 1.113 33.227", "Ge -0.013 4.449 32.997", "Ge 5.771 1.110 33.227", "Ge 3.839 4.451 33.227", "Ge 1.910 1.112 35.662", "Ge -0.012 4.448 35.509", "Ge 5.768 1.110 35.662", "Ge 3.839 4.452 35.662", "Ge -0.010 0.002 36.552", "Ge -1.912 3.348 36.497", "Ge 3.839 -0.024 36.497", "Ge 1.891 3.350 36.496", "Ge -0.010 0.001 38.993", "Ge -1.921 3.343 38.953", "Ge 3.839 -0.015 38.953", "Ge 1.899 3.344 38.952", "Ge -0.010 2.227 39.864", "Ge -1.931 5.555 39.864", "Ge 3.839 2.224 39.811", "Ge 1.912 5.556 39.864", "Ge -0.010 2.226 42.312", "Ge -1.932 5.555 42.312", "Ge 3.840 2.223 42.275", "Ge 1.913 5.556 42.312", "Ge 1.921 1.114 43.187", "Ge -0.009 4.445 43.204", "Ge 5.760 1.115 43.186", "Ge 3.840 4.440 43.187", "Ge 1.919 1.113 45.640", "Ge -0.009 4.445 45.652", "Ge 5.762 1.113 45.639", "Ge 3.841 4.441 45.640", "Ge -0.009 0.000 46.521", "Ge -1.935 3.333 46.534", "Ge 3.841 0.001 46.534", "Ge 1.918 3.332 46.534", "Ge -0.008 -0.001 48.976", "Ge -1.934 3.332 48.984", "Ge 3.842 0.000 48.985", "Ge 1.918 3.332 48.984", "Ge -0.008 2.220 49.869", "Ge -1.934 5.556 49.869", "Ge 3.842 2.221 49.874", "Ge 1.918 5.556 49.869", "Ge -0.008 2.220 52.321", "Ge -1.933 5.555 52.321", "Ge 3.842 2.221 52.324", "Ge 1.918 5.555 52.321", "Ge 1.917 1.109 53.210", "Ge -0.007 4.444 53.207", "Ge 5.768 1.109 53.210", "Ge 3.843 4.444 53.210", "Ge 1.917 1.110 55.658", "Ge -0.007 4.444 55.657", "Ge 5.767 1.109 55.658", "Ge 3.842 4.444 55.658", "Ge -0.007 -0.002 56.550", "Ge -1.932 3.332 56.549", "Ge 3.843 -0.002 56.549", "Ge 1.918 3.332 56.549"]}, "run_times": ["r²SCAN relaxation in our DFT code, 9 runs (144 atoms): 101 to 354 s each on 16 vCPUs (AMD EPYC, Intel Xeon).", "search of the dopant's sites with the learned potential PET-MAD (144 atoms): 303 s on 16 vCPUs (Intel Xeon).", "r²SCAN single point in our DFT code, 27 runs (2 to 144 atoms): 4 to 446 s each on 16 vCPUs (AMD EPYC, Intel Xeon).", "HSE06 single point in our DFT code (144 atoms): 297 s on 60 vCPUs (Intel Xeon).", "HSE06 single point in our DFT code, 4 runs (144 atoms): 187 to 222 s each on 32 vCPUs (AMD EPYC).", "HSE06 single point in our DFT code, 7 runs (2 to 144 atoms): 5 to 192 s each on 16 vCPUs (AMD EPYC).", "r²SCAN relaxation in our DFT code, 4 runs (432 atoms): 157 to 384 s each on 32 vCPUs (AMD EPYC).", "r²SCAN single point in our DFT code, 4 runs (432 atoms): 230 to 752 s each on 60 vCPUs (AMD EPYC, Intel Xeon).", "r²SCAN band edges of a bulk crystal in our DFT code, 4 runs (2 atoms): 3 to 5 s each on 16 vCPUs (AMD EPYC).", "HSE06 band edges of a bulk crystal in our DFT code, 2 runs (2 atoms): 6 to 8 s each on 16 vCPUs (AMD EPYC)."]}